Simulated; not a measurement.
{"formula": "BaSrPd2In2", "space_group": "P-3m1", "property": "plasma frequency and Fermi velocity", "method": {"name": "r²SCAN", "program": "The DFT code and BoltzTraP2 26.3.1", "known_error": "In our tests on 28 metals, its plasma frequencies missed the measured ones by 13% in the median and were mostly too high, most of all in the magnets Fe and FeSn, at 1.7 and 2.6 times the measured."}, "notes": ["BoltzTraP2 interpolated the bands from 429 irreducible k-points. The sums over the Fermi surface are at 300 K, without spin–orbit coupling. The plasma frequency is Drude's, unscreened. All electrons are taken to have one mean free path λ, which isn't calculated. Correlations that make electrons heavier are left out."], "values": {"plasma_frequency_eV": 4.4, "rms_fermi_velocity_1e5_m_per_s": 6.15, "resistivity_times_mean_free_path_1e-16_ohm_m2": 17.3, "lowest_plasma_frequency_eV": 2.6, "highest_plasma_frequency_eV": 5.07, "resistivity_times_mean_free_path_along_best_axis_1e-16_ohm_m2": 13.6, "resistivity_times_mean_free_path_along_worst_axis_1e-16_ohm_m2": 37.7}, "structure": {"cell": {"a": 4.706, "c": 8.934}, "sites": [["Ba", "1a", 0, 0, 0], ["Sr", "1b", 0, 0, 0.5], ["Pd", "2d", "1/3", "2/3", 0.2724], ["In", "2d", "1/3", "2/3", 0.7312]], "relaxed_in": "r²SCAN", "starting_structure": "a calculated one from the Alexandria database"}, "ground_state": {"method": "r²SCAN", "program": "dft", "energy_above_hull_meV_per_atom": 82, "magnetic_order": "none"}, "notes_on_the_results": {"notes": ["The plasma frequency is 5.07 eV in the ab plane and 2.60 along c, with a root mean square of 4.40. On their own k-mesh, these sums have 0.56 states per eV and atom at the Fermi level.", "The resistivity times λ is 13.6 × 10⁻¹⁶ Ω m² in the ab plane and 37.7 along c, with a harmonic mean of 17.3."]}, "run_times": {"this_property": ["r²SCAN single point with band energies, 2 runs (6 atoms, 375 k-points): 14 s (bands at 69 k-points) and 22 s (bands at 161 k-points) on 4 vCPUs (AMD EPYC).", "r²SCAN single point with band energies, 3 runs (6 atoms, 375 k-points): from 10 s to 10 s (both of those: bands at 320 k-points) on 16 vCPUs (AMD EPYC), summing to 30 s.", "BoltzTraP2, band interpolation and Boltzmann transport, 3 runs (6 atoms, 5 bands): from 7 s (69 irreducible k-points) to 9 s (429 irreducible k-points) on 4 vCPUs (Intel Xeon), summing to 23 s.", "Together these used 12 vCPU-minutes."]}}